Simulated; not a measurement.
{"formula": "La3Ni2Ge3", "space_group": "Cmcm", "property": "electric field gradients and quadrupole couplings", "method": {"name": "r²SCAN", "program": "our DFT code", "known_error": "In our tests on 74 crystals, 83 quadrupole couplings of various elements lay typically 10% from the measured ones, and within 25% four times in five, though small ones can be far off."}, "notes": ["The gradients are for atoms at rest. Vzz is the tensor's principal value of largest size. A coupling is the size of eQVzz/h, for the isotope's tabulated quadrupole moment Q (Stone, IAEA, INDC(NDS)-0833, 2021). A site's number counts its element's sites in the structure's order.", "The gradient at Ni is less sure than the known error says. In our repeats of gradients over 0.3 × 10²¹ V/m² that passed our other checks, our DFT code's and VASP's sizes differed by over a quarter at 17 of 48 sites of Ni and 12 of 44 of Ir, against 4% of all others."], "caution": "Some of these results are doubtful; see the notes after them.", "values": {"sites": {"La1": {"Vzz_1e21_V_per_m2": -9.26, "asymmetry": 0.72, "Vzz_axis": "along c (towards a neighbouring Ge)", "isotope": "139La", "quadrupole_coupling_size_MHz": 46.1, "highest_NQR_line_MHz": 9.34}, "La2": {"Vzz_1e21_V_per_m2": -5.52, "asymmetry": 0.75, "Vzz_axis": "at 37° to its shortest bond (to Ge)", "isotope": "139La", "quadrupole_coupling_size_MHz": 27.5, "highest_NQR_line_MHz": 5.54}, "Ni": {"Vzz_1e21_V_per_m2": 6.4, "asymmetry": 0.06, "isotope": "61Ni", "quadrupole_coupling_size_MHz": 25.1, "highest_NQR_line_MHz": 12.6}, "Ge1": {"Vzz_1e21_V_per_m2": 4.78, "asymmetry": 0.96, "isotope": "73Ge", "quadrupole_coupling_size_MHz": 22.7, "highest_NQR_line_MHz": 3.48}, "Ge2": {"Vzz_1e21_V_per_m2": 6.7, "asymmetry": 0.01, "isotope": "73Ge", "quadrupole_coupling_size_MHz": 31.8, "highest_NQR_line_MHz": 5.29}}}, "structure": {"cell": {"a": 4.205, "b": 11.079, "c": 15.562}, "sites": [["La", "4c", 0, 0.0752, 0.25], ["La", "8f", 0, 0.358, 0.0936], ["Ni", "8f", 0, 0.3556, 0.6219], ["Ge", "4c", 0, 0.7816, 0.25], ["Ge", "8f", 0, 0.085, 0.054]], "relaxed_in": "r²SCAN", "starting_structure": "a guess, made by putting other elements into another crystal's structure, and relaxing or resizing it with learned potentials"}, "ground_state": {"method": "r²SCAN", "program": "our DFT code", "energy_above_hull_meV_per_atom": 16, "magnetic_order": "none"}, "notes_on_the_results": {"notes": ["At Ni, Ge1 and Ge2, a coarser mesh of k-points may change the gradient by up to a quarter, or by 0.04 × 10²¹ V/m² where it is small.", "Where the asymmetry is near 1, Vzz's sign and axis say little."]}, "run_times": {"this_property": ["Our DFT code, r²SCAN single point with electric field gradients, 2 runs (16 atoms): 24 s (288 k-points) and 37 s (576 k-points) on 16 vCPUs."]}}